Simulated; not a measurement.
{"formula": "Cs2TiGe3O9", "space_group": "P6_3/m", "property": "band gap under pressure", "method": {"name": "r²SCAN, from cells of slightly less and more volume with the shape and atoms relaxed, at 0 K", "program": "dft", "known_error": "In our tests of r²SCAN on nine mostly stiff crystals without moments, the gap's dE/d ln V was on average 1.0 eV from the measured one and its dE/dP 7 meV per GPa, though a soft crystal's error per GPa can be many times that."}, "notes": ["The remaining notes are on the crystal's structure and ground state.", "In a wide-gap oxide of Ti, V, Nb, Ta, Mo or W, the gap in r²SCAN is typically 0 to 15% below the measured edge of absorption, by our tests."], "values": {"gap_slope_with_pressure_meV_per_GPa": 53.6, "gap_slope_with_log_volume_eV": -3.74, "least_direct_gap_slope_with_log_volume_eV": -4.02, "hydrostatic_bulk_modulus_GPa": 69.9}, "structure": {"cell": {"a": 7.219, "c": 10.425}, "sites": [["Cs", "4f", "1/3", "2/3", 0.0573], ["Ti", "2b", 0, 0, 0], ["Ge", "6h", 0.3694, 0.1398, 0.25], ["O", "6h", 0.4948, 0.4226, 0.25], ["O", "12i", 0.0339, 0.7962, 0.6077]], "relaxed_in": "r²SCAN", "starting_structure": "a measured one from the Crystallography Open Database"}, "ground_state": {"method": "r²SCAN", "program": "dft", "energy_above_hull_meV_per_atom": 0, "band_gap_eV": 3.64, "magnetic_order": "none"}, "notes_on_the_results": {"notes": ["With 2% less and more volume (steps of 0.02 in ln V), and the shape and atoms relaxed, the pressure changes by +1.48 and −1.32 GPa, which is a bulk modulus of 69.9 GPa. Each 1% of volume changes a by 0.41% and c by 0.19%.", "The r²SCAN gap changes by +76 meV when squeezed and by −74 meV when stretched, so dE/d ln V is −3.74 eV and dE/dP is 53.6 meV per GPa.", "The least direct gap changes by +81 meV when squeezed and by −80 meV when stretched, so its dE/d ln V is −4.02 eV and its dE/dP is 57.4 meV per GPa."]}, "run_times": {"this_property": ["r²SCAN relaxation in a fixed cell, 5 runs (30 atoms, 100 k-points): from 13 s (2 steps) to 24 s (6 steps) on 16 vCPUs (AMD EPYC), summing to 90 s.", "r²SCAN single point with band energies, 3 runs (30 atoms, 48 k-points, bands at 29 k-points): 10 to 14 s each on 16 vCPUs, summing to 35 s.", "Together these used 33 vCPU-minutes."]}}